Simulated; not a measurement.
{"molecule": "Fe(PF3)3", "what": "The cross section and rate for the ionisation of tris(trifluorophosphine)iron by electrons, with its polarisability, in the gas", "formula": "F9FeP3", "ligands": {"PF3": "trifluorophosphine"}, "about": "Each species is calculated as one molecule in vacuum, in its lowest form found. Molecules are chosen to fill series, and some have never been made.", "series": ["The ions of M(PF3)3, in the gas", "The ions of Fe(PF3)ₙ, in the gas"], "method": {"structure": "The lowest form found of the neutral, a triplet, from starts that the learned potential OrbMol-v2 proposed. It was relaxed in ωB97X-D3(BJ), in PySCF.", "cross_section": "The binary-encounter-Bethe (BEB) model of Kim and Rudd (Phys. Rev. A 50, 3954), a formula with no fitted constant, on the binding and kinetic energies of Hartree–Fock orbitals from PySCF 2.15.1. Those are in def2-TZVP. The level with the largest share (97%) of the orbital that ωB97X-D3(BJ)'s ion lacks is moved to ωB97M-V's vertical ionisation energy, as is any that lies above that, and the others keep Hartree–Fock's energies, which are often too deep. The rates depend strongly on those levels, so they're rougher than the peak. It's the total over all the ions that a collision gives, but leaves out excitation followed by autoionisation. Orbitals of like energies are listed together. Atoms beyond Ne have that basis uncontracted, and SBKJC core potentials, after Huo and Kim (Chem. Phys. Lett. 319, 576). Ionisation from those cores is left out.", "on_G₀W₀'s_levels": "The same sum, on ωB97X-D3(BJ)'s orbitals in that basis, with their binding energies from PySCF's G₀W₀ (density-fitted, by analytic continuation), and with no level moved. Each estimates a band of the photoelectron spectrum, without spin–orbit coupling, though beyond about 20 eV a real band often breaks up into satellites. Levels that DFT puts deeper than 40 eV only keep DFT's energies, and are marked so. A level's make-up is Löwdin's, in the free atoms' orbitals. Each spin has levels of its own, which only roughly stand for the ion's multiplets.", "dipole_and_polarisability": "ωB97M-V without its VV10 term, in PySCF, with all electrons in x2c-TZVPPall and diffuse functions. The polarisability is the electronic part alone, from the dipole in small static fields."}, "checks_against_measurements": ["On 1 measured peak cross section of a transition metal's compound, BEB on Hartree–Fock's levels is off by 0.30 Å² (2.0%), but that is too few to judge. BEB on G₀W₀'s levels is off by 9.7%.", "The rates, and the cross sections away from the peak, aren't checked.", "On 23 measured first photoelectron bands of transition metals' compounds (mostly closed shells), G₀W₀ is off by a mean of 0.25 eV (2.6%) and at most 0.7 eV, which passes the limit of 5% that was set beforehand. Their deeper levels aren't checked.", "On 16 measured polarisabilities (of hydrides, halides, three metallocenes and OsO4), ωB97M-V is off by a mean of 0.31 Å³ (3.6%), which passes the limit of 6% that was set beforehand, as do its trends. It had no case like this one, so this counts as unchecked."], "doubts": ["Some of these results are doubtful; see the notes after them."], "vertical_ionisation_energy_eV": {"ωB97M-V": 8.23, "PBE0-D3(BJ)": 8.29, "r²SCAN-D4": 8.58, "B2GP-PLYP-D3(BJ)": 8.33}, "Hartree–Fock_orbitals_[binding_eV,kinetic_eV,electrons]": [[8.3, 69.7, 2], [9.8, 107.9, 1, "moved to the ionisation energy"], [11.7, 67.3, 2], [14.4, 49.7, 2], [15.7, 59.2, 1], [16.8, 54.9, 1], [17.4, 180.6, 3], [18.2, 91.0, 8], [18.6, 89.6, 10], [18.7, 160.8, 2], [19.8, 81.7, 12], [21.0, 73.1, 4], [21.5, 66.9, 2], [21.6, 74.5, 11], [21.9, 65.7, 1], [25.2, 62.9, 5], [25.6, 56.0, 1], [44.6, 104.7, 12], [46.0, 92.7, 6], [69.5, 102.0, 3], [80.7, 105.3, 3], [110.9, 55.7, 1], [120.3, 56.8, 1], [716.8, 1013.4, 18]], "BEB_cross_section_Å²": {"10 eV": 0.283, "12 eV": 0.622, "15 eV": 1.23, "20 eV": 2.61, "30 eV": 7.68, "50 eV": 13.8, "70 eV": 16.5, "100 eV": 17.8, "200 eV": 16.6, "500 eV": 11.1, "1000 eV": 7.12}, "its_peak": {"eV": 116, "Å²": 17.9}, "BEB_rate_coefficient_for_Maxwellian_electrons_m³_per_s": {"kT = 2 eV": {"value": 3.3e-16, "with_the_methods'_highest_and_lowest_ionisation_energies": [2.7e-16, 3.3e-16]}, "kT = 3 eV": {"value": 2.1e-15, "with_the_methods'_highest_and_lowest_ionisation_energies": [1.8e-15, 2.1e-15]}, "kT = 5 eV": {"value": 1.3e-14, "with_the_methods'_highest_and_lowest_ionisation_energies": [1.2e-14, 1.3e-14]}, "kT = 10 eV": {"value": 7.8e-14, "with_the_methods'_highest_and_lowest_ionisation_energies": [7.6e-14, 7.8e-14]}}, "on_G₀W₀'s_levels": {"G₀W₀_levels_[binding_eV,kinetic_eV,electrons,make-up]": [[8.2, 132.3, 3, "78% Fe 3d"], [8.7, 119.7, 2, "47% Fe 3d"], [9.5, 156.5, 3, "88% Fe 3d"], [12.6, 60.6, 2, "35% F 2p, 27% P 3s"], [12.9, 102.7, 2, "45% Fe 3d, 28% F 2p"], [14.4, 60.1, 2, "54% F 2p"], [15.7, 93.0, 6, "100% F 2p"], [16.1, 89.8, 10, "97% F 2p"], [16.4, 86.8, 2, "96% F 2p"], [17.3, 81.7, 12, "98% F 2p"], [18.4, 67.0, 4, "78% F 2p"], [19.1, 65.3, 3, "74% F 2p"], [19.3, 74.6, 11, "82% F 2p"], [22.5, 63.1, 5, "57% F 2p, 25% P 3s"], [22.6, 57.9, 1, "51% F 2p, 27% P 3s"], [38.2, 105.4, 12, "88% F 2s"], [39.7, 90.2, 6, "75% F 2s"], [61.7, 102.5, 3, "99% Fe 3p", "DFT's"], [64.5, 103.6, 3, "99% Fe 3p", "DFT's"], [97.0, 55.7, 1, "97% Fe 3s", "DFT's"], [99.6, 56.0, 1, "97% Fe 3s", "DFT's"], [675.0, 1012.8, 18, "100% F 1s", "DFT's"]], "BEB_cross_section_Å²": {"10 eV": 0.313, "12 eV": 0.81, "15 eV": 1.7, "20 eV": 4.42, "30 eV": 10.9, "50 eV": 17.9, "70 eV": 20.8, "100 eV": 22.2, "200 eV": 20.3, "500 eV": 13.5, "1000 eV": 8.61}, "its_peak": {"eV": 110, "Å²": 22.3}, "BEB_rate_coefficient_for_Maxwellian_electrons_m³_per_s": {"kT = 2 eV": 4.2e-16, "kT = 3 eV": 2.9e-15, "kT = 5 eV": 1.9e-14, "kT = 10 eV": 1.1e-13}, "agreement": "Its first level, at 8.15 eV, is 1% below ωB97M-V's vertical ionisation energy. Its peak is 24% above that on Hartree–Fock's levels, and its rate at kT = 3 eV is 41% above theirs."}, "in_ωB97M-V": {"dipole_moment_D": 3.28, "mean_polarisability_Å³": 15.3}, "atoms_in_ωB97X-D3(BJ)_Å": "Fe 0.000 0.000 0.000; F 1.942 2.081 -1.510; P 0.537 1.374 -1.515; F 0.537 0.959 -3.032; F -0.341 2.662 -1.652; F -0.675 0.887 3.024; P -0.121 1.347 1.626; F -1.036 2.604 1.442; F 1.153 2.096 2.162; F -2.846 1.169 -0.688; P -2.062 -0.163 -0.439; F -2.561 -0.941 -1.711; F -3.068 -0.806 0.584", "notes_on_the_results": {"doubts": ["In the reference determinant of B2GP-PLYP-D3(BJ), Fe(PF3)3 is a mixture of spins (⟨S²⟩ is 2.69, against 2.00 for a pure triplet), which makes B2GP-PLYP-D3(BJ) less sure."]}, "run_times": ["ωB97X-D3(BJ) relaxations of a neutral species, with its vibrations, and its single points in four functionals and with spin–orbit coupling, and its ions at that structure, its Hartree–Fock orbitals and its dipole in small fields, in PySCF (13 atoms): 3,774 s on 16 vCPUs (AMD EPYC).", "ωB97X-D3(BJ) single points of a neutral and its cation, with the neutral's Hartree–Fock orbitals and G0W0 levels, in PySCF (13 atoms): 1,215 s on 16 vCPUs (AMD EPYC)."]}